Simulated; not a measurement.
{"formula": "Ba4YCuW2O12", "space_group": "P4/mmm", "property": "Seebeck coefficient against doping and temperature", "of": {"carriers": "holes"}, "method": {"name": "Boltzmann equation at a constant relaxation time, on r²SCAN's bands with spin–orbit coupling", "program": "The DFT code and BoltzTraP2 26.3.1", "known_error": "In our tests on six undoped semimetals at 300 K, it had the wrong sign in four, and missed the measured coefficients by 9 to 177 μV/K. In later tests with the DFT code on ScAs and WSi₂, whose bands overlap by over 1 eV, it had the right signs, and missed their small coefficients by up to 7 μV/K. In our tests on 18 doped crystals with gaps under 1 eV in r²SCAN, it missed 76 measured coefficients by 24 μV/K in the median, and nine in ten by under 100. Our checks add no k-points between the lines that a note describes, so a value can occasionally be off by several times what they show, above all where many bands cross near an edge, as in a supercell."}, "notes": ["The undoped values hang on the gap, and the coefficient above all on the assumption that electrons and holes have the same relaxation time.", "Each mass is that of one parabolic band with as many holes and the same conductivity or Seebeck coefficient. Those are of the holes alone, and count the undoped crystal's own among them.", "While one sign of carrier conducts, the coefficient depends on how the relaxation time changes with energy, and not on its length. The second set of values has scattering in proportion to the density of states, which in doped crystals missed measurements by more, nearly always falling short, and sometimes had the wrong sign.", "Doping only moves the Fermi level in the static crystal's bands, which is crude at 10²¹ per cm³. Phonon drag and polarons are left out, and whether the crystal can be so doped or so heated isn't calculated.", "The remaining notes are on the crystal's structure and ground state.", "r²SCAN binds monovalent Cu in oxides too weakly against divalent Cu and the metal, by about 0.1 eV for each Cu atom in our test against measurement. So it makes Cu₂O unstable against CuO and Cu, though the real one is stable.", "r²SCAN puts Cu's and Ag's filled d levels too high, so such a compound's gap is typically 0.8 to 1.5 eV too narrow, and can close."], "caution": "Some of these results are doubtful; see the notes after them.", "values": {"net_doping_per_cm3": [1e+18, 1e+19, 1e+20, 1e+21], "seebeck_coefficient_microvolt_per_K": {"300 K": [-76, 41, 258, 109], "600 K": [-58, -49, 49, 151], "900 K": [-55, -52, -22, 128]}, "seebeck_coefficient_with_scattering_by_density_of_states_microvolt_per_K": {"300 K": [-264, -240, 134, 70], "600 K": [-179, -181, -181, 59], "900 K": [-143, -144, -152, -81]}, "seebeck_coefficient_by_axis_microvolt_per_K": {"a": {"300 K": [-88, 25, 246, 97], "600 K": [-77, -70, 21, 137], "900 K": [-75, -73, -48, 106]}, "c": {"300 K": [604, 582, 432, 179], "600 K": [444, 439, 392, 213], "900 K": [352, 351, 340, 224]}}, "conductivity_over_relaxation_time_1e18_per_ohm_m_s": {"300 K": [0.57, 0.54, 1.6, 14], "600 K": [3.7, 3.7, 3.5, 12], "900 K": [7.8, 7.7, 7.2, 11]}, "conductivity_over_relaxation_time_by_axis_1e18_per_ohm_m_s": {"a": {"300 K": [0.84, 0.78, 2.3, 18], "600 K": [5.4, 5.3, 4.8, 14], "900 K": [11, 11, 10, 14]}, "c": {"300 K": [0.031, 0.046, 0.3, 5.7], "600 K": [0.42, 0.45, 0.8, 6.3], "900 K": [1.1, 1.1, 1.5, 6.4]}}, "undoped_seebeck_coefficient_microvolt_per_K": {"300 K": -88, "600 K": -59, "900 K": -55}, "undoped_seebeck_coefficient_with_scattering_by_density_of_states_microvolt_per_K": {"300 K": -264, "600 K": -179, "900 K": -143}, "undoped_seebeck_coefficient_by_axis_microvolt_per_K": {"a": {"300 K": -99, "600 K": -78, "900 K": -75}, "c": {"300 K": 606, "600 K": 444, "900 K": 352}}, "undoped_conductivity_over_relaxation_time_1e18_per_ohm_m_s": {"300 K": 0.58, "600 K": 3.7, "900 K": 7.8}, "undoped_conductivity_over_relaxation_time_by_axis_1e18_per_ohm_m_s": {"a": {"300 K": 0.86, "600 K": 5.4, "900 K": 11}, "c": {"300 K": 0.029, "600 K": 0.42, "900 K": 1.1}}, "undoped_carriers_of_each_sign_per_cm3": {"300 K": 1.1e+19, "600 K": 7.6e+19, "900 K": 1.8e+20}, "fermi_level_below_the_valence_band_top_eV": {"300 K": [-0.08, -0.07, -0.02, 0.07], "600 K": [-0.12, -0.11, -0.08, 0.04], "900 K": [-0.16, -0.15, -0.13, 0.0]}, "conductivity_mass_in_electron_masses": {"300 K": [1.7, 1.7, 1.8, 2.1], "600 K": [2.2, 2.2, 2.2, 2.4], "900 K": [2.7, 2.7, 2.7, 2.9]}, "seebeck_mass_in_electron_masses": {"300 K": [4.0, 4.0, 4.0, 4.0], "600 K": [3.6, 3.6, 3.6, 3.4], "900 K": [3.0, 3.0, 3.0, 2.8]}, "highest_power_factor_over_relaxation_time_1e10_W_per_m_K2_s": {"300 K": 17, "600 K": 27, "900 K": 18}, "doping_at_that_power_factor_per_cm3": {"300 K": 5e+20, "600 K": 1e+21, "900 K": 1e+21}, "seebeck_coefficient_at_that_power_factor_microvolt_per_K": {"300 K": 148, "600 K": 151, "900 K": 128}, "gap_of_these_bands_eV": 0.12}, "structure": {"cell": {"a": 5.876, "c": 8.365}, "sites": [["Ba", "4i", 0, 0.5, 0.2659], ["Y", "1a", 0, 0, 0], ["Cu", "1d", 0.5, 0.5, 0.5], ["W", "1b", 0, 0, 0.5], ["W", "1c", 0.5, 0.5, 0], ["O", "2g", 0, 0, 0.2661], ["O", "2h", 0.5, 0.5, 0.2272], ["O", "4j", 0.2666, 0.2666, 0], ["O", "4k", 0.2304, 0.2304, 0.5]], "relaxed_in": "r²SCAN", "starting_structure": "a calculated one from the Materials Project"}, "ground_state": {"method": "r²SCAN", "program": "dft", "energy_above_hull_meV_per_atom": 39, "magnetic_order": "none"}, "notes_on_the_results": {"notes": ["The undoped crystal's own electrons and holes change the coefficient by 10 μV/K or more up to 10²⁰ per cm³ at 300 K, up to 10²¹ at 600 K and up to 10²¹ at 900 K, and the second set's often at heavier doping and lower temperature too. Those values, of which some even have their sign reversed, hang on the gap, and on giving electrons and holes the same relaxation time. r²SCAN usually makes a gap too narrow. HSE06 gives these bands a gap of 1.37 eV.", "The bands have a gap of 0.12 eV, against a gap of 0.14 eV without spin–orbit coupling. A narrow gap or an overlap can change much with the method, and these results with it.", "Within 0.3 eV of their top, the valence bands have maxima at R (2 valleys) and at R (2 valleys, 0.09 eV lower). Valleys with a barrier of under 15 meV between them count as one. Where two bands cross, the interpolation can make the crossing look like a valley.", "The sums count the calculated bands' states within 1.2 eV of the band edges, with BoltzTraP2's limit on the Fermi function's argument (fd._FD_XMAX) set to 60. For the second set, our script finds the mean squared velocity at each energy in bins of 0.005 meV, on up to eight randomly shifted k-meshes.", "BoltzTraP2 interpolated the bands from 290 k-points that symmetry leaves distinct, and misses further points near the edges by about 1 meV. The crystal's lattice planes lie up to 8.4 Å apart, so each k-point near a band edge was put on a line of 12 across the zone, at right angles to those planes. As a check, the sums were repeated with lines of half as many, and with a Fourier series that is smoother from one line to the next, and on a coarser mesh of the interpolated bands, each time with other random shifts. That changes the given tables of Seebeck coefficients and conductivities by 1% or less, with a coefficient's size taken as at least 86 μV/K and at most 500.", "The values without an axis are for grains of all orientations side by side. It can conduct under 5% as well along c as it does at best, so the coefficient there is of little use, and a few carriers of the other sign can set it.", "The highest power factor is sought among the dopings of 10¹⁷ to 10²¹ per cm³ that give the coefficient the carriers' own sign, and leave the Fermi level within 0.5 eV of the gap. At 600 and 900 K it is still rising at one of those limits."]}, "run_times": {"this_property": ["r²SCAN+SOC single point with band energies, 3 runs (20 atoms, 64 k-points): from 34 s (bands at 24 k-points) to 2.3 min (bands at 122 k-points) on 16 vCPUs, summing to 4.0 min.", "r²SCAN+SOC single point with band energies (20 atoms, 64 k-points, bands at 138 k-points): 1.8 min on 16 vCPUs (Intel Xeon).", "BoltzTraP2, band interpolation and Boltzmann transport, 4 runs (20 atoms, 9 bands): from 8 s to 19 s (both of those: 290 irreducible k-points) on 4 vCPUs (Intel Xeon), summing to 45 s.", "BoltzTraP2, band interpolation and search for valleys (20 atoms, 9 bands, 158 irreducible k-points): 3 s on 4 vCPUs (AMD EPYC).", "Together these used 95 vCPU-minutes."]}}